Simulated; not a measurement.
{"conductor": "Nb3Al (A15)", "space_group": "Pm-3n (223)", "shape": "a free-standing wire along [110]", "atoms_in_the_bare_cut's_repeat": "Al7Nb21", "nominal_diameter_nm_at_r²SCAN's_lattice": 0.92, "series": ["The wires of Nb3Al (A15) along [110]"], "about": "The ballistic conductance counts the channels that are open along the current, with the atoms at rest. It's the most that this perfect periodic structure could pass, with ideal contacts, and isn't a resistivity: a real line conducts far less once it's longer than a mean free path, and roughness can scatter its surface's states most.", "method": "Plane-wave PAW DFT in VASP, in r²SCAN, PBEsol, RPBE and PBEsol+SOC, at 450 eV, with the datasets Al and Nb_pv, about 11 Å of vacuum and no dipole correction. The structure is r²SCAN's, and in PBEsol and RPBE it's scaled evenly to that method's own bulk volume, without being relaxed again. PBEsol+SOC adds spin–orbit coupling to PBEsol's converged potential from a run with no spin, without further self-consistency. The self-consistent run, which gives the work function, has a Gaussian smearing of 0.06 eV, and k-points that span 60 Å or more. In its fixed potential we took the bands and their slopes at 27 k-points in r²SCAN, on a mesh that is 3 times as fine near the Fermi level. Our own script then continued each level linearly across its cell of that mesh, found the chemical potential at 300 K, and averaged the number of open channels over the electrons' energies. The bulk's values are calculated likewise, along the same direction. The nominal diameter and cross-section are those of a cylinder that holds the conductor's atoms at the bulk's mean volume for an atom. The excess energy is at 0 K, over as much of the bulk crystal as its atoms make. 1 fΩ m² is 10⁻¹⁵ Ω m², and one quantum is 77.5 µS.", "structure_found_by": "Of the round cuts of about this diameter through the crystal, we took the one that breaks the fewest bonds for its girth and keeps near the formula, by a count of bonds and not by DFT. It keeps r²SCAN's bulk lattice along its axis, in the shortest repeat. PBEsol relaxed all its atoms, both as cut and from a shaken start with no symmetry. The shaken one ended 0.091 eV lower, and r²SCAN then relaxed that. Longer repeats and other packings weren't searched, so it needn't be the lowest form, and a real wire might reconstruct or break up. r²SCAN's relaxation has 0.1 eV of smearing, and k-points that span 80 Å or more. With those it also tried a start with parallel moments and one with mixed signs. The cell is 0.050 eV lower with moments, so it was relaxed again with them, and the other methods start from those. Each method's final run also started from larger moments, whose state is taken, with no further relaxation, if it's over 3 meV lower. r²SCAN was also searched again with its final run's settings, from parallel and mixed moments, and the lowest settled state is taken if it's over 3 meV lower, in that method alone and with no further relaxation. Another magnetic order may be lower still.", "tests": "Our sums gave free electrons' exact conductance within 1% in one, two and three dimensions, but they can miscount at a node or a small gap, usually upwards, unless the mesh there is very fine. Several metals' bulk conductances are within about 1% of those that a second code, our DFT code, gave by another method, and CoSi's and CuAl2's within 3%. A finer mesh moved most tested bulks' by at most about 1%. In six wires, of Cu, Ru, Mo, NiAl, CoSi and NbAs, a cutoff of 600 eV, 5 Å more vacuum or denser k-points in the self-consistent run moved r²SCAN's conductance by at most 1.3%, its excess energy by 0.2% and its work function by 0.09 eV (2%). Two other settings matter more. ", "lab_check": "The conductance hasn't been checked against measurements. The work functions missed our check, on 24 clean faces of ten elements, in films of 1.5 nm or more, against Derry, Kern and Worth's recommended values (as arXiv:1902.07811 quotes them). On average r²SCAN's were 0.28 eV (5.9%) off, PBEsol's 0.20 eV (4.2%) and RPBE's 0.41 eV (8.7%), mostly too low, where our mark was 5%. Their changes between faces were 38 to 43% off, against a mark of 35%, though about 89% had the right sign.", "doubts": ["Some of these results are doubtful; see the notes after them."], "results": {"r²SCAN": {"ballistic_conductance_along": {"[110]": {"in_quanta_of_2e2_over_h": 1.32, "per_area_of_the_cross_section_per_fOhm_m2": 0.152, "the_bulk's_per_fOhm_m2": 1.0, "over_the_bulk's": 0.152, "quanta_with_the_chemical_potential_shifted_by_eV": {"-0.2": 1.78, "-0.1": 1.54, "+0.1": 1.08, "+0.2": 1.41}, "percent_in_the_up_spin": 54, "conductivity_over_the_bulk's_if_all_states_had_one_lifetime": 0.081}}, "density_of_states_at_the_chemical_potential_per_eV_and_atom_of_the_conductor": 0.494, "the_bulk's_density_of_states": 1.75, "work_function_eV": 3.49, "excess_energy_eV_per_atom": 1.112, "excess_energy_per_nominal_surface_J_m2": 2.33, "moments_in_the_atoms'_spheres_muB": {"least": -0.2, "most": 0.29, "sum": 0.76}}, "PBEsol": {"lengths_scaled_by": 0.9917, "ballistic_conductance_along": {"[110]": {"in_quanta_of_2e2_over_h": 1.28, "per_area_of_the_cross_section_per_fOhm_m2": 0.151, "the_bulk's_per_fOhm_m2": 0.994, "over_the_bulk's": 0.152, "quanta_with_the_chemical_potential_shifted_by_eV": {"-0.2": 1.83, "-0.1": 1.34, "+0.1": 0.674, "+0.2": 1.08}, "conductivity_over_the_bulk's_if_all_states_had_one_lifetime": 0.043}}, "density_of_states_at_the_chemical_potential_per_eV_and_atom_of_the_conductor": 0.977, "the_bulk's_density_of_states": 1.7, "work_function_eV": 3.59, "excess_energy_eV_per_atom": 1.149, "excess_energy_per_nominal_surface_J_m2": 2.45, "moments_in_the_atoms'_spheres_muB": "none"}, "RPBE": {"lengths_scaled_by": 1.0073, "ballistic_conductance_along": {"[110]": {"in_quanta_of_2e2_over_h": 1.11, "per_area_of_the_cross_section_per_fOhm_m2": 0.127, "the_bulk's_per_fOhm_m2": 0.989, "over_the_bulk's": 0.128, "quanta_with_the_chemical_potential_shifted_by_eV": {"-0.2": 1.65, "-0.1": 1.39, "+0.1": 0.976, "+0.2": 1.27}, "percent_in_the_up_spin": 41, "conductivity_over_the_bulk's_if_all_states_had_one_lifetime": 0.0481}}, "density_of_states_at_the_chemical_potential_per_eV_and_atom_of_the_conductor": 0.764, "the_bulk's_density_of_states": 1.91, "work_function_eV": 3.39, "excess_energy_eV_per_atom": 0.976, "excess_energy_per_nominal_surface_J_m2": 2.02, "moments_in_the_atoms'_spheres_muB": {"least": -0.02, "most": 0.16, "sum": 0.69}}, "PBEsol+SOC": {"lengths_scaled_by": 0.9917, "ballistic_conductance_along": {"[110]": {"in_quanta_of_2e2_over_h": 1.33, "per_area_of_the_cross_section_per_fOhm_m2": 0.156, "the_bulk's_per_fOhm_m2": 0.935, "over_the_bulk's": 0.167, "quanta_with_the_chemical_potential_shifted_by_eV": {"-0.2": 1.85, "-0.1": 1.4, "+0.1": 0.696, "+0.2": 1.09}, "conductivity_over_the_bulk's_if_all_states_had_one_lifetime": 0.0487}}, "density_of_states_at_the_chemical_potential_per_eV_and_atom_of_the_conductor": 0.983, "the_bulk's_density_of_states": 1.67}}, "agreement_on_the_conductance_per_area": {"[110]": {"range_across_methods_as_percent_of_their_mean": 20, "it_is": "below the bulk's in every method"}}, "inside_the_wire": {"about": "In r²SCAN. The shares of the conductance along [110] weigh each state by its projections on the atoms' spheres, which favour d orbitals.", "a_bond_joins_atoms_of_the_ideal_cut_within_A": 3.49, "percent_of_the_bulk's_bonds_lost": 32, "mean_change_in_a_bond's_length_percent": -2.9, "widest_distance_across_between_nuclei_A": 8.4, "percent_of_atoms_that_lost_a_bond": 82, "percent_of_the_conductance_on_those": 89}, "structure_in_r²SCAN": {"repeat_A": [[7.3608, 0.0, 0.0]], "currents'_directions": {"[110]": [1.0, 0.0, 0.0]}, "atoms_A": [["Nb", 2.692, 5.025, 8.699], ["Al", 0.024, 4.102, 8.681], ["Nb", 5.625, 5.869, 10.082], ["Nb", 5.529, 5.966, 7.433], ["Nb", 0.885, 6.861, 8.747], ["Nb", 4.626, 3.211, 8.704], ["Nb", 0.857, 5.073, 6.198], ["Nb", 0.891, 5.033, 11.179], ["Al", 3.711, 4.201, 6.065], ["Al", 3.633, 7.779, 8.732], ["Al", 3.658, 4.21, 11.327], ["Nb", 1.855, 2.434, 10.046], ["Nb", 1.883, 2.486, 7.34], ["Nb", 2.889, 6.828, 6.265], ["Nb", 6.334, 3.26, 6.257], ["Nb", 2.778, 6.859, 11.131], ["Nb", 6.324, 3.183, 11.071], ["Nb", 6.275, 8.574, 8.782], ["Nb", 6.486, 1.43, 8.641], ["Al", 0.103, 7.723, 6.249], ["Al", 0.043, 7.727, 11.294], ["Nb", 5.214, 6.43, 12.494], ["Nb", 5.682, 6.006, 4.946], ["Nb", 4.451, 1.567, 6.39], ["Nb", 4.83, 8.405, 6.346], ["Nb", 4.419, 1.566, 10.967], ["Nb", 4.829, 8.554, 11.114], ["Al", 3.556, 0.61, 8.665]], "their_moments_muB": [-0.02, 0.0, 0.01, 0.0, -0.02, 0.0, 0.24, 0.21, 0.0, 0.0, 0.0, -0.22, 0.28, 0.08, 0.04, 0.12, -0.05, -0.02, 0.02, -0.01, 0.0, 0.0, -0.04, 0.25, 0.02, -0.12, -0.03, 0.0]}, "notes_on_the_results": {"doubts": ["It has moments in r²SCAN, unlike the bulk in these runs. r²SCAN tends to overestimate a metal's moments, so they may be too large or spurious.", "The methods differ by over half on the largest moment, which is part of their spread.", "PBEsol's state has some spin, which PBEsol+SOC leaves out, so their difference needn't have the size, or even the sign, of spin–orbit coupling's own effect."]}, "run_times": ["r²SCAN relaxation of a bulk crystal, in VASP, 2 runs (8 atoms): 41 to 96 s each on 16 vCPUs (AMD EPYC).", "r²SCAN bands of a bulk crystal, in VASP (8 atoms): 322 s on 32 vCPUs (AMD EPYC).", "PBEsol relaxation of a bulk crystal, in VASP, 2 runs (8 atoms): 20 to 52 s each on 16 vCPUs (AMD EPYC).", "PBEsol bands of a bulk crystal, in VASP (8 atoms): 122 s on 32 vCPUs (Intel Xeon).", "RPBE relaxation of a bulk crystal, in VASP, 2 runs (8 atoms): 23 to 53 s each on 16 vCPUs (AMD EPYC).", "RPBE bands of a bulk crystal, in VASP (8 atoms): 113 s on 32 vCPUs (AMD EPYC).", "PBEsol bands with spin–orbit coupling of a bulk crystal, in VASP (8 atoms): 656 s on 32 vCPUs (AMD EPYC).", "PBEsol relaxation of a wire, in VASP, 2 runs (28 atoms): 818 to 1,308 s each on 32 vCPUs (AMD EPYC, Intel Xeon).", "r²SCAN relaxation of a wire, in VASP, 2 runs (28 atoms): 2,877 to 5,452 s each on 32 vCPUs (AMD EPYC, Intel Xeon).", "r²SCAN single point of a wire, in VASP, 5 runs (28 atoms): 1,884 to 10,881 s each on 32 vCPUs (AMD EPYC, Intel Xeon).", "r²SCAN bands of a wire, in VASP (28 atoms): 10,556 s on 32 vCPUs (Intel Xeon).", "r²SCAN single point of a bulk crystal, in VASP (8 atoms): 308 s on 16 vCPUs (AMD EPYC).", "PBEsol bands of a wire, in VASP (28 atoms): 5,350 s on 32 vCPUs (AMD EPYC).", "PBEsol single point of a wire, in VASP (28 atoms): 552 s on 32 vCPUs (Intel Xeon).", "PBEsol single point of a bulk crystal, in VASP (8 atoms): 181 s on 16 vCPUs (Intel Xeon).", "RPBE bands of a wire, in VASP (28 atoms): 5,419 s on 32 vCPUs (AMD EPYC).", "RPBE single point of a wire, in VASP (28 atoms): 828 s on 32 vCPUs (AMD EPYC).", "RPBE single point of a bulk crystal, in VASP (8 atoms): 131 s on 16 vCPUs (Intel Xeon).", "PBEsol bands with spin–orbit coupling of a wire, in VASP (28 atoms): 7,882 s on 32 vCPUs (Intel Xeon)."]}